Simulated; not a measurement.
{"formula": "MgAl2Se2S2", "space_group": "R-3m", "property": "orbital make-up of the electronic states", "method": {"name": "r²SCAN+rVV10, with Löwdin's projections of the states", "program": "our DFT code", "known_error": "In our tests on 61 crystals, our DFT code and VASP agreed within 0.05 eV on a centre and 1 point on a share nine times in ten, but another choice of orbitals often changes a share by 10 to 60% of itself, and typically moves a centre by 0.1 eV, or by 0.3 for an early metal's d and 0.7 for a metal's p."}, "notes": ["Our DFT code projects the states on free atoms' orbitals, made orthogonal by Löwdin's method, and our own script averages over energy, so counts and shares are approximate.", "A shell's centre is the mean energy of the middle 80% of its filled states, over all its element's atoms, and its marks are the means around their 10% and 90% points. Its count includes its share of the bonds, so a formally empty shell has one too.", "Energies are from the valence-band top, and states are counted down to −17 eV. A shell may have gaps between its marks, so its centre is a mean and needn't be a level. Weight in a distant band can pull a mark far out, and the centre too.", "The shares of the highest filled and the lowest empty state are means over any states that are degenerate with them. Those within 0.3 eV can differ, since a flatter band nearby can outweigh that state.", "These states are calculated without spin–orbit coupling, which would split Se 4p.", "The remaining notes are on the crystal's structure and ground state.", "The gap in r²SCAN+rVV10 is typically 20 to 30% too narrow, by our tests."], "caution": "Some of these results are doubtful; see the notes after them.", "structure": {"cell": {"a": 3.799, "c": 37.658}, "sites": [["Mg", "3a", 0, 0, 0], ["Al", "6c", 0, 0, 0.2403], ["Se", "6c", 0, 0, 0.1218], ["S", "6c", 0, 0, 0.2977]], "relaxed_in": "r²SCAN+rVV10", "starting_structure": "a calculated one, made by putting other elements into a structure from the Materials Project or the Crystallography Open Database and relaxing it with the learned potential PET-OMat"}, "values": {"filled_shells": {"Al 3p": {"electrons_per_atom": 1.6, "centre_eV": null, "lower_mark_eV": null, "upper_mark_eV": -2.0}, "Se 4p": {"electrons_per_atom": 4.6, "centre_eV": -2.86, "lower_mark_eV": -5.4, "upper_mark_eV": -1.3}, "S 3p": {"electrons_per_atom": 5.1, "centre_eV": -1.93, "lower_mark_eV": -4.2, "upper_mark_eV": -0.4}}, "shares_within_0.3_eV_of_the_valence_band_top_percent": {"S 3p": 92, "Se 4p": 5, "Al 3p": 2, "the rest": 2}, "shares_within_0.3_eV_of_the_conduction_band_bottom_percent": {"Al 3p": 46, "Se 4p": 8, "S 3p": 2, "the rest": 44}, "shares_of_the_highest_filled_state_percent": {"S 3p": 92, "Se 4p": 4, "Al 3p": 2, "the rest": 2}, "shares_of_the_lowest_empty_state_percent": {"Al 3p": 57, "Se 4p": 5, "the rest": 38}}, "ground_state": {"method": "r²SCAN+rVV10", "program": "our DFT code", "energy_above_hull_meV_per_atom": 2, "magnetic_order": "none"}, "notes_on_the_results": {"notes": ["Part of Al 3p lies far down, among the s bands, which pull its lower mark down to −13.1 eV, and can pull its centre too, which comes out at −6.02 eV, so neither is given as a value.", "The rest of the states lies in shells that aren't named, such as most elements' outer s, or in no orbital, as between the atoms. At the conduction-band bottom it is so large that the named shells are a poor description. Most metals' empty p shells aren't projected on, so their neighbours' counts and shares take in part of that weight."]}, "run_times": {"this_property": ["Our DFT code, r²SCAN+rVV10 single point with density of states (7 atoms, 8×8×8 k-mesh, 17×17×17 k-mesh for the density of states): 13 s on 16 vCPUs (AMD EPYC)."]}}